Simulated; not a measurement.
{"formula": "ScRuB4", "space_group": "Cmmm", "property": "relaxed structure and formation energy", "method": {"name": "r²SCAN", "program": "dft", "known_error": "On alloys and other crystals with few anions or none in our tests, it missed measured formation enthalpies by 0.05 eV per atom and volumes by 1.5% on average. Its competing phases and elements may have used any of our builds. Put on one zero, their energies agreed within 0.13 meV per atom in nine of ten, but about one magnetic run in fifty ended in another state."}, "notes": ["A learned potential took the relaxation's first steps, and DFT finished it. No distortion of lower symmetry was looked for, except any that an order of spins or orbitals brings, so the crystal may be unstable against one.", "The hull is built from a list of measured and predicted phases of these elements, in the same method. Most of those were relaxed by a learned potential and then loosely by DFT, which in a few left the potential's cell as it was.", "In our tests the cohesive energies of 22 transition metals missed by 0.4 eV per atom on average, and a compound carries its elements' errors in proportion.", "The states at the Fermi level are averaged over about 0.1 eV.", "A label such as B1 counts that element's sites, in the structure's order.", "The formation energy is relative to hcp Sc (ferromagnetic in r²SCAN, unlike the real metal; the moments lower that metal by about 40 meV per Sc atom), hcp Ru and α-rhombohedral B."], "structure": {"cell": {"a": 7.198, "b": 9.144, "c": 3.433}, "sites": [["Sc", "4i", 0, 0.2001, 0], ["Ru", "4g", 0.3137, 0, 0], ["B", "4h", 0.1203, 0, 0.5], ["B", "4j", 0, 0.4062, 0.5], ["B", "8q", 0.2223, 0.3399, 0.5]], "relaxed_in": "r²SCAN", "before_relaxation": {"source": "a calculated one, made by putting other elements into a structure from the Materials Project or the Crystallography Open Database and relaxing it with the learned potential PET-OMat", "space_group": "Cmmm", "cell": {"a": 7.199, "b": 9.165, "c": 3.444}, "sites": [["Sc", "4i", 0, 0.2003, 0], ["Ru", "4g", 0.3132, 0, 0], ["B", "4h", 0.12, 0, 0.5], ["B", "4j", 0, 0.4064, 0.5], ["B", "8q", 0.2233, 0.34, 0.5]]}}, "values": {"formation_energy_eV_per_atom": -0.675, "energy_above_hull_meV_per_atom": 31, "cohesive_energy_eV_per_atom": 6.52, "band_gap_eV": 0.0, "states_at_fermi_level_per_eV_per_atom": 0.19, "unenhanced_sommerfeld_coefficient_mJ_per_K2_per_mol_of_atoms": 0.45, "density_g_per_cm3": 5.56, "volume_Å3_per_atom": 9.41, "magnetic_order": "none", "dimensions_of_bonding": 3, "is_polar": false, "nearest_neighbours_Å": {"B–B": 1.69, "Ru–B": 2.21, "Sc–B": 2.55}, "neighbours": {"Sc": "14 B at 2.55 to 2.67 Å, 4 Ru (2 at 2.91 and 2 at 3.05 Å) and 2 Sc at 3.43 Å", "Ru": "10 B (2 at 2.21, 4 at 2.27 and 4 at 2.34 Å), 1 Ru at 2.68 Å and 4 Sc (2 at 2.91 and 2 at 3.05 Å)", "B1": "3 B (1 at 1.73 and 2 at 1.85 Å), 2 Ru at 2.21 Å and 4 Sc at 2.65 Å", "B2": "3 B at 1.71 Å, 4 Ru at 2.34 Å and 2 Sc at 2.55 Å", "B3": "3 B (1 at 1.69, 1 at 1.71 and 1 at 1.85 Å), 2 Ru at 2.27 Å and 4 Sc (2 at 2.66 and 2 at 2.67 Å)"}, "lowest_mixture_of_other_formulas": [{"formula": "Sc2RuB6", "space_group": "Pbam", "share_of_atoms": 0.75, "formation_energy_eV_per_atom": -0.837, "structure_is_from": "OQMD"}, {"formula": "RuB2", "space_group": "Pmmn", "share_of_atoms": 0.25, "formation_energy_eV_per_atom": -0.312, "structure_is_from": "the Materials Project"}], "energy_above_that_mixture_meV_per_atom": 31}, "notes_on_the_results": {"notes": ["Another structure of this formula, one built by analogy with a form of LuRuB₄, in space group Pbam, lies 5 meV per atom below the crystal. That structure has a formation energy of −0.681 eV per atom and 9.4 Å³ per atom, and is listed with 24 atoms in its primitive cell. On its own mesh of k-points, that structure's gap is zero in r²SCAN.", "No lower state came from starting with parallel or opposed spins.", "Its electrons could fill whole bands, but these overlap the next by at least 1.67 eV."]}, "run_times": {"relaxation_and_ground_state": ["The learned potential PET-MAD, first guess at the structure, which DFT may not use (12 atoms): 12 s on 4 vCPUs (Intel Xeon).", "r²SCAN single point, 8 runs (12 atoms): from 7 s (288 k-points, light settings) to 19 s (288 k-points, spin-polarised, light settings) on 4 vCPUs (AMD EPYC), summing to 94 s.", "r²SCAN single point, 4 runs (24 atoms, 144 k-points, spin-polarised, light settings): 9 to 12 s each on 16 vCPUs (AMD EPYC), summing to 43 s.", "r²SCAN relaxation (12 atoms, 336 k-points, 6 steps): 8 s on 16 vCPUs (AMD EPYC).", "r²SCAN single point with band energies (12 atoms, 384 k-points, bands at 322 k-points): 5 s on 16 vCPUs (AMD EPYC).", "Together these used 22 vCPU-minutes."]}}